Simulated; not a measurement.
{"formula": "Ba4AuGa", "space_group": "C2/c", "property": "plasma frequency and Fermi velocity", "method": {"name": "r²SCAN", "program": "The DFT code and BoltzTraP2 26.3.1", "known_error": "In our tests on 28 metals, its plasma frequencies missed the measured ones by 13% in the median and were mostly too high, most of all in the magnets Fe and FeSn, at 1.7 and 2.6 times the measured."}, "notes": ["BoltzTraP2 interpolated the bands from 865 irreducible k-points. The sums over the Fermi surface are at 300 K, without spin–orbit coupling. The plasma frequency is Drude's, unscreened. All electrons are taken to have one mean free path λ, which isn't calculated. Correlations that make electrons heavier are left out.", "These are the figures of the magnetic order that is given, and can change much with that order.", "The remaining notes are on the crystal's structure and ground state.", "r²SCAN can give a metal moments that are too large, or that the real one lacks, and can choose the wrong order."], "caution": "Some of these results are doubtful; see the notes after them.", "values": {"plasma_frequency_eV": 1.39, "rms_fermi_velocity_1e5_m_per_s": 2.01, "resistivity_times_mean_free_path_1e-16_ohm_m2": 56.6, "lowest_plasma_frequency_eV": 1.22, "highest_plasma_frequency_eV": 1.61, "resistivity_times_mean_free_path_along_best_axis_1e-16_ohm_m2": 46.1, "resistivity_times_mean_free_path_along_worst_axis_1e-16_ohm_m2": 64.4, "spin_polarisation_of_current_percent": -1}, "structure": {"cell": {"a": 10.691, "b": 15.518, "c": 7.854, "beta": 126.62}, "sites": [["Ba", "8f", 0.1245, 0.1839, 0.0928], ["Ba", "8f", 0.2013, 0.4469, 0.267], ["Au", "4e", 0, -0.0007, 0.25], ["Ga", "4e", 0, 0.6334, 0.25]], "relaxed_in": "r²SCAN", "starting_structure": "a calculated one from the Alexandria database"}, "ground_state": {"method": "r²SCAN", "program": "dft", "energy_above_hull_meV_per_atom": 52, "magnetic_order": "ferromagnetic", "kind_of_order_is_decided_in_this_method": false}, "notes_on_the_results": {"notes": ["Those differ slightly, which adds to the error of any difference between the runs, and can by itself fail a check.", "The plasma frequency is 1.61 eV at 5° from c, 1.31 along b and 1.22 at 5° from the normal to the bc plane, with a root mean square of 1.39.", "The resistivity times λ is 46.1 × 10⁻¹⁶ Ω m² at 5° from c, 63.1 along b and 64.4 at 5° from the normal to the bc plane, with a harmonic mean of 56.6.", "The mean plasma frequency is 0.98 eV for the majority spin and 0.99 eV for the minority spin, which add in squares. In these sums the two spins have 0.40 and 0.39 states per eV and atom, with root-mean-square velocities of 2.00 and 2.03 × 10⁵ m/s. With one relaxation time, the current's spin polarisation is 1%, in favour of the minority spin.", "The remaining notes are on the crystal's structure and ground state.", "Another structure of this formula, one from Alexandria in space group P4/mmm, lies 27 meV per atom below the crystal.", "The magnetic order is undecided, since no order with opposed spins was tried."]}, "run_times": {"this_property": ["r²SCAN single point with band energies, 10 runs (12 atoms, 168 k-points, spin-polarised): from 2.4 min (bands at 128 k-points) to 7.0 min (bands at 433 k-points) on 16 vCPUs (Intel Xeon), summing to 38 min.", "r²SCAN single point with band energies, 6 runs (12 atoms, 168 k-points, spin-polarised): from 4.5 min (bands at 128 k-points) to 11 min (bands at 319 k-points) on 16 vCPUs (Intel Xeon), summing to 47 min.", "r²SCAN single point with band energies, 7 runs (12 atoms, 168 k-points, spin-polarised): from 7.0 min (bands at 320 k-points) to 10 min (bands at 433 k-points) on 32 vCPUs (Intel Xeon), summing to 59 min.", "BoltzTraP2, band interpolation and Boltzmann transport, 4 runs (12 atoms, 17 bands): from 4 s (319 irreducible k-points) to 8 s (865 irreducible k-points) on 4 vCPUs, summing to 23 s.", "Together these used 54 vCPU-hours."]}}